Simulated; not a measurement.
{"formula": "VGa12Al6", "space_group": "R-3", "property": "electric field gradients and quadrupole couplings", "method": {"name": "r²SCAN", "program": "dft", "known_error": "In our tests on 74 crystals, 83 quadrupole couplings of various elements lay typically 10% from the measured ones, and within 25% four times in five, though small ones can be far off."}, "notes": ["The gradients are for atoms at rest. Vzz is the tensor's principal value of largest size. A coupling is the size of eQVzz/h, for the isotope's tabulated quadrupole moment Q (Stone, IAEA, INDC(NDS)-0833, 2021). A site's number counts its element's sites in the structure's order."], "caution": "Some of these results are doubtful; see the notes after them.", "values": {"sites": {"V": {"Vzz_1e21_V_per_m2": 0.94, "asymmetry": 0.0, "isotope": "51V", "quadrupole_coupling_size_MHz": 1.19, "highest_NQR_line_MHz": 0.254}, "Ga1": {"Vzz_1e21_V_per_m2": 8.62, "asymmetry": 0.87, "isotope": "69Ga", "quadrupole_coupling_size_MHz": 35.7, "highest_NQR_line_MHz": 19.9}, "Ga2": {"Vzz_1e21_V_per_m2": 4.21, "asymmetry": 0.5, "isotope": "69Ga", "quadrupole_coupling_size_MHz": 17.4, "highest_NQR_line_MHz": 9.06}, "Al": {"Vzz_1e21_V_per_m2": -3.1, "asymmetry": 0.58, "Vzz_axis": "along its bonds to Ga and V", "isotope": "27Al", "quadrupole_coupling_size_MHz": 11.0, "highest_NQR_line_MHz": 3.12}}}, "structure": {"cell": {"a": 10.611, "c": 10.236}, "sites": [["V", "3a", 0, 0, 0], ["Ga", "18f", -0.0455, 0.1273, 0.7909], ["Ga", "18f", 0.0087, 0.2012, 0.4193], ["Al", "18f", 0.056, 0.5727, 0.6203]], "relaxed_in": "r²SCAN", "starting_structure": "a calculated one from the Alexandria database"}, "ground_state": {"method": "r²SCAN", "program": "dft", "energy_above_hull_meV_per_atom": 75, "magnetic_order": "none"}, "notes_on_the_results": {"notes": ["By Löwdin's projections, Al's p orbital along the axis of Vzz holds 0.76 electrons, and the two across it 0.60 each on average. These counts move charge from anions to cations, so they compare only between sites with like neighbours, and to about 0.03 electron. In our tests an imbalance of under 0.2 electron followed the gradient poorly.", "At V, Ga1 and Ga2, a coarser mesh of k-points may change the gradient by up to a quarter, or by 0.04 × 10²¹ V/m² where it is small.", "Where the asymmetry is near 1, Vzz's sign and axis say little.", "The remaining notes are on the crystal's structure and ground state.", "The crystal's relaxation moved far from the starting structure."]}, "run_times": {"this_property": ["r²SCAN single point with electric field gradients, 2 runs (19 atoms): 21 s (275 k-points) and 42 s (540 k-points) on 16 vCPUs (Intel Xeon).", "r²SCAN single point (19 atoms, 275 k-points): 12 s on 16 vCPUs (AMD EPYC).", "Together these used 20 vCPU-minutes."]}}